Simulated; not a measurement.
{"formula": "VPt2", "space_group": "Immm", "property": "relaxed structure and ground state", "method": {"name": "vdW-DF2", "program": "VASP 6.6.1", "in_general": "The crystal is relaxed with density functional theory in VASP, a plane-wave PAW code, using vdW-DF2, a nonlocal van der Waals functional, with spin. DFT starts from a learned potential's guess (PET-MAD or PET-OMat) where that lies near the starting structure, and from the starting structure too where the guess goes far. A few collinear magnetic orders are tried wherever a moment survives, and the relaxation keeps the starting symmetry unless such an order lowers it. All this is at 0 K, for perfectly ordered crystals, without zero-point energy, spin–orbit coupling or a Hubbard U. VASP gives the energies, forces and stresses, and our own optimiser moves the atoms and the cell, with the stress corrected for the finite cutoff."}, "values": {"volume_Å3_per_atom": 16.04, "density_g_per_cm3": 15.22, "formation_energy_eV_per_atom": -0.487, "band_gap_eV": 0.0, "magnetic_order": "none"}, "structure": {"cell": {"a": 2.829, "b": 3.884, "c": 8.756}, "sites": [["V", "2a", 0, 0, 0], ["Pt", "4i", 0, 0, 0.3418]], "relaxed_in": "vdW-DF2", "starting_structure": "a measured one from the Crystallography Open Database", "before_relaxation": {"space_group": "Immm", "cell": {"a": 2.73, "b": 3.8, "c": 8.323}, "sites": [["V", "2a", 0, 0, 0], ["Pt", "4i", 0, 0, 0.341]]}}, "measured": ["Measured at an unlisted temperature: a = 2.730 Å, b = 3.800 Å and c = 8.323 Å (Giessen and Grant, Journal of the Less-Common Metals 8, 114, 1965; COD 1538092). The relaxed volume is 11.4% larger. In the measured cell, the relaxed fractional coordinates put every atom within 0.01 Å of its measured place."], "notes_on_the_results": {"notes": ["Relaxed VPt₂: space group Immm, 3 atoms in the primitive cell, 16.04 Å³ per atom, 15.22 g/cm³", "Neighbours: V has 10 Pt (8 at 2.77 and 2 at 2.99 Å) and 2 V at 2.83 Å [cuboctahedron]. Pt has 7 Pt (1 at 2.77, 2 at 2.83 and 4 at 2.89 Å) and 5 V (4 at 2.77 and 1 at 2.99 Å) [cuboctahedron].", "Formation energy: −0.487 eV per atom, from bcc V (space group Im-3m) and fcc Pt (space group Fm-3m).", "Magnetism: no moments. No lower state came from starting with parallel or opposed spins.", "Band gap (vdW-DF2): none, so it is a metal. The density of states at the Fermi level, averaged over about 0.1 eV, is 0.84 per eV per atom."]}, "run_times": {"this_calculation": ["VASP, vdW-DF2 single point, 17 runs: from 23 s (3 atoms, 480 k-points, light settings) to 28 min (6 atoms, 1,600 k-points, spin-polarised) on 16 vCPUs, summing to 55 min.", "The learned potential PET-OMat, finite-difference Hessian to precondition DFT's relaxation, 4 runs: from 9 s (6 atoms) to 15 s (3 atoms) on 4 vCPUs (AMD EPYC), summing to 47 s.", "VASP, vdW-DF2 relaxation, 4 runs: from 2.2 min (3 atoms, 432 k-points, 4 steps) to 61 min (6 atoms, 1,600 k-points, spin-polarised, 3 steps) on 16 vCPUs (AMD EPYC), summing to 71 min.", "VASP, vdW-DF2 single point with band energies (3 atoms, 960 k-points, bands at 408 k-points): 82 s on 16 vCPUs (AMD EPYC).", "Together these used 34 vCPU-hours."]}}